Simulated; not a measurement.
{"material": "amorphous Si₈₈P₁₂ oxide", "nominal_atomic_percent": {"O": 67.32, "P": 3.92, "Si": 28.76}, "how_its_cells_were_made": "The learned potential PET-MAD-S 1.6 cooled 6 melts of about 101 atoms (starting temperature 4300 to 4400 K) at 95 to 98 K/ps, with its pressure corrected to DFT's, to 45% of their starting temperature, and then to 300 K in a few ps. VASP, in r²SCAN+rVV10 without spin, then relaxed each glass's atoms and volume at 0 K. Springs kept the hot anions from pairing. So fast a quench leaves more disorder than a real glass has, and the composition may really crystallise or unmix.", "cell": "Number 6 of 6. One cell's values scatter about the glass's.", "atoms_in_the_cell": {"O": 68, "P": 4, "Si": 29}, "structure": {"method": "A learned potential's quench, last relaxed in r²SCAN+rVV10 by our DFT code.", "cubic_cell_side_angstrom": 11.453, "positions_angstrom": {"O": [[9.8, 4.17, 5.57], [0.35, 8.31, 9.59], [8.17, 9.46, 0.77], [5.75, 10.43, 5.87], [8.16, 7.08, 2.07], [11.22, 1.66, 9.51], [3.14, 10.01, 6.0], [10.85, 6.46, 3.27], [2.27, 0.57, 1.04], [3.72, 8.23, 3.27], [10.71, 9.24, 5.39], [7.54, 2.96, 5.81], [7.45, 2.34, 0.2], [4.18, 5.96, 7.67], [2.63, 2.76, 2.37], [11.34, 5.69, 0.7], [1.94, 0.06, 9.98], [8.22, 10.21, 5.14], [6.94, 5.17, 3.66], [10.39, 7.98, 1.13], [1.67, 9.53, 3.8], [3.72, 2.13, 8.8], [3.68, 2.45, 11.4], [1.05, 4.75, 3.16], [7.42, 5.6, 6.05], [9.3, 9.24, 10.09], [0.41, 3.27, 1.09], [6.75, 9.47, 10.08], [4.75, 1.27, 1.98], [4.42, 11.16, 8.01], [9.36, 9.33, 3.07], [10.35, 0.09, 4.26], [7.99, 2.29, 9.15], [11.35, 3.69, 7.84], [1.74, 6.91, 4.47], [6.32, 8.71, 3.93], [9.98, 8.34, 7.69], [6.98, 4.8, 1.19], [2.76, 7.97, 8.93], [10.78, 4.04, 10.41], [9.48, 3.98, 1.05], [11.01, 10.65, 8.77], [4.82, 8.61, 7.48], [5.35, 1.82, 4.55], [0.18, 11.1, 11.4], [1.09, 6.04, 8.72], [5.89, 1.02, 9.77], [1.01, 8.15, 7.2], [1.41, 7.56, 1.97], [8.23, 0.0, 10.68], [1.46, 0.35, 4.99], [6.23, 4.35, 8.63], [0.83, 4.56, 5.52], [1.71, 3.35, 9.84], [8.72, 4.36, 7.83], [5.59, 6.84, 2.22], [5.66, 1.86, 7.16], [0.29, 2.12, 3.37], [3.73, 11.28, 3.82], [2.36, 9.61, 0.29], [11.23, 2.04, 5.92], [5.22, 6.85, 9.58], [8.12, 4.59, 10.38], [5.28, 4.13, 5.59], [4.04, 4.51, 9.96], [5.13, 6.64, 4.86], [10.93, 6.61, 5.7], [6.38, 11.21, 3.44]], "P": [[1.8, 10.92, 0.03], [1.3, 7.48, 8.61], [10.88, 4.26, 0.46], [7.99, 9.86, 10.72]], "Si": [[9.69, 10.07, 4.47], [7.96, 3.88, 0.36], [4.23, 7.46, 8.4], [4.52, 10.06, 6.84], [0.23, 3.2, 9.3], [0.09, 1.12, 4.63], [2.5, 10.64, 4.64], [8.99, 8.45, 1.79], [5.05, 0.68, 3.46], [0.28, 0.18, 9.81], [10.49, 9.12, 9.01], [6.7, 10.12, 4.6], [4.95, 1.16, 8.43], [10.99, 8.01, 6.41], [5.16, 7.63, 3.57], [1.13, 3.27, 2.64], [4.98, 5.33, 8.97], [7.36, 1.36, 10.33], [11.2, 3.64, 6.23], [5.93, 2.66, 5.79], [3.36, 1.76, 1.34], [8.37, 4.3, 6.26], [6.97, 6.0, 2.27], [3.28, 3.1, 9.99], [0.48, 5.84, 4.48], [6.13, 5.41, 5.07], [2.12, 8.02, 3.37], [11.39, 6.93, 1.84], [7.74, 3.89, 8.98]]}}, "density": {"method": "The volume that VASP's r²SCAN+rVV10 gave after the learned potential's quench.", "known_error": "It was 4% from the measured density (root mean square) in 45 oxide glasses and dense films.", "g_per_cm3": 2.24}, "thermal_conductivity": {"method": "Calculated by the harmonic theory of Allen and Feldman, in r²SCAN+rVV10 without spin, by our plane-wave PAW DFT code. That relaxed the cell's atoms again at its volume, to 0.003 eV/Å, and found its force constants by perturbation theory, at 500 eV and Γ. They were interpolated to 4×4×4 wavevectors, with the long-ranged forces of the Born charges. A mode's diffusivity sums its couplings to the others by the heat flux, and we gave that sum's delta function a Gaussian's standard deviation of 1.5 meV, which is four spacings of the lower half of the modes. The modes have Bose–Einstein statistics, and the structure is frozen at every temperature. Anharmonicity, the long free paths of sound waves, any electrons' heat and a film's interfaces are left out.", "known_error": "It usually reads low, and it failed its check on films. For about 55 bulk oxide glasses at room temperature, it gave a median 0.8 of the measured value, and 0.65 to 1.1 for eight in ten. About a quarter of those were measured as diffusivities, which we multiplied by our own heat capacities. For 19 oxide and nitride films the median was 0.8 too, but that range was 0.5 to 1.6, and it predicted the changes between one laboratory's films no better than assuming none. In–Zn and In–Ga–Zn oxides read 0.45 to 0.75, and no oxide of Hf or Zr could be checked. Other temperatures are nearly unchecked, and the cold values can be much lower still, as Si₃N₄'s was at 100 K.", "at_300_k_w_per_m_k": 0.91, "along_x_y_and_z_at_300_k_w_per_m_k": [0.827, 1.03, 0.868], "by_temperature_w_per_m_k": {"100 K": 0.463, "150 K": 0.635, "200 K": 0.755, "250 K": 0.843, "300 K": 0.91, "400 K": 1.0, "500 K": 1.06, "600 K": 1.1}}, "dielectric_response": {"method": "Perturbation theory in r²SCAN+rVV10 by our DFT code, on a shifted 2×2×2 mesh, with the ions' part from the harmonic modes at Γ. One soft mode can dominate that part in a cell.", "known_error": "These weren't themselves checked against measurements. In 356 oxide cells both constants were a median 2% above those of a method in VASP, whose static constant erred by about 25% against measured oxides. That one was 1.6 to 1.8 times too high for five of nine films with much La or Zr, and only 0.4 to 0.6 of the four highest measured constants, those of Nb₂O₅, SrTa₂O₆, LaLuO₃ and a bismuth borate.", "electronic_dielectric_constant": 2.15, "static_dielectric_constant": 3.85, "mean_born_charges_e": {"O": -1.57, "P": 3.32, "Si": 3.22}}, "run_times": ["r²SCAN+rVV10 relaxation, perturbation theory with a field and Allen–Feldman sums in our DFT code (101 atoms): 450 s on 16 vCPUs (AMD EPYC)."]}